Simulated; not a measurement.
{"formula": "La2RhAgZn4", "space_group": "Amm2", "property": "electric field gradients and quadrupole couplings", "method": {"name": "r²SCAN", "program": "dft", "known_error": "In our tests on 74 crystals, 83 quadrupole couplings of various elements lay typically 10% from the measured ones, and within 25% four times in five, though small ones can be far off."}, "notes": ["The gradients are for atoms at rest. Vzz is the tensor's principal value of largest size. A coupling is the size of eQVzz/h, for the isotope's tabulated quadrupole moment Q (Stone, IAEA, INDC(NDS)-0833, 2021). A site's number counts its element's sites in the structure's order."], "caution": "Some of these results are doubtful; see the notes after them.", "values": {"sites": {"La1": {"Vzz_1e21_V_per_m2": -6.55, "asymmetry": 0.9, "Vzz_axis": "along b", "isotope": "139La", "quadrupole_coupling_size_MHz": 32.6, "highest_NQR_line_MHz": 6.38}, "La2": {"Vzz_1e21_V_per_m2": -5.15, "asymmetry": 0.54, "Vzz_axis": "along b", "isotope": "139La", "quadrupole_coupling_size_MHz": 25.6, "highest_NQR_line_MHz": 5.33}, "Rh": {"Vzz_1e21_V_per_m2": 16.8, "asymmetry": 0.17}, "Ag": {"Vzz_1e21_V_per_m2": 14.3, "asymmetry": 0.01}, "Zn1": {"Vzz_1e21_V_per_m2": 4.0, "asymmetry": 0.07, "isotope": "67Zn", "quadrupole_coupling_size_MHz": 11.8, "highest_NQR_line_MHz": 3.53}, "Zn2": {"Vzz_1e21_V_per_m2": -2.33, "asymmetry": 0.76, "isotope": "67Zn", "quadrupole_coupling_size_MHz": 6.86, "highest_NQR_line_MHz": 1.89}}}, "structure": {"cell": {"a": 7.185, "b": 4.481, "c": 9.965}, "sites": [["La", "2a", 0, 0, 0], ["La", "2b", 0.5, 0, 0.145], ["Rh", "2a", 0, 0, 0.2678], ["Ag", "2b", 0.5, 0, 0.8536], ["Zn", "4c", 0.1839, 0, 0.7066], ["Zn", "4c", 0.3033, 0, 0.4263]], "relaxed_in": "r²SCAN", "starting_structure": "a calculated one from the Open Quantum Materials Database"}, "ground_state": {"method": "r²SCAN", "program": "dft", "energy_above_hull_meV_per_atom": 46, "magnetic_order": "none"}, "notes_on_the_results": {"notes": ["At Rh, Ag, Zn1 and Zn2, a coarser mesh of k-points may change the gradient by up to a quarter, or by 0.04 × 10²¹ V/m² where it is small.", "Where the asymmetry is near 1, Vzz's sign and axis say little."]}, "run_times": {"this_property": ["r²SCAN single point with electric field gradients, 2 runs (8 atoms): 26 s (1,344 k-points) and 43 s (2,700 k-points) on 16 vCPUs (AMD EPYC)."]}}